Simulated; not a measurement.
{"formula": "KTi2F7", "space_group": "P2/m", "property": "magnetic ground state among collinear orders", "method": {"name": "r²SCAN+U (U = 1.4 eV on Ti)", "program": "dft", "known_error": "On oxides and halides with a U in our tests, it told rightly whether a magnet has a net moment or is an antiferromagnet in 158 of 184, missed measured ordered moments by 0.3 μB on average, and gave an order to 10 of 11 that really have none. Its competing phases and elements may have used one too. Put on one zero, their energies agreed within 0.13 meV per atom in nine of ten, but about one magnetic run in fifty ended in another state."}, "notes": ["The moments are spins alone, and a site's is that within a sphere whose radius is about 0.4 of its atom's shortest bond.", "In our tests on five chlorides and bromides, the gap in r²SCAN with a U was up to 1.5 eV too narrow. We have tested no fluoride, whose gap may be several eV too narrow.", "A U can give moments to a compound with one d electron that really has none, as it does the metal SrVO₃, and VO₂, whose ions really pair.", "With a U, an order of the d orbitals can distort a crystal far more than it really does."], "caution": "Some of these results are doubtful; see the notes after them.", "structure": {"cell": {"a": 6.02, "b": 4.002, "c": 6.183, "beta": 116.64}, "sites": [["K", "1a", 0, 0, 0], ["Ti", "2n", 0.3085, 0.5, 0.6955], ["F", "1h", 0.5, 0.5, 0.5], ["F", "2m", 0.2975, 0, 0.6996], ["F", "2n", 0.0339, 0.5, 0.3296], ["F", "2n", 0.3374, 0.5, 0.0549]], "relaxed_in": "r²SCAN+U (U = 1.4 eV on Ti)", "starting_structure": "a calculated one from the Materials Project"}, "values": {"magnetic_order": "antiferromagnetic", "kind_of_order_is_decided_in_this_method": true, "net_moment_μB_per_formula_unit": 0.0, "site_moments_μB": {"Ti": [0.73, -0.73]}, "list_of_orders": [{"order": "the ground state's order (spins opposed in half of the Ti–Ti pairs at 3.41 Å, all at 4.01 Å and none at 6.01 Å)", "energy_meV_per_magnetic_atom": -12.6}, {"order": "spins opposed in none of the Ti–Ti pairs at 3.41 Å, all at 4.01 Å and all at 6.01 Å", "energy_meV_per_magnetic_atom": -12.5}, {"order": "spins opposed in all of the Ti–Ti pairs at 3.41 Å, all at 4.01 Å and none at 6.01 Å", "energy_meV_per_magnetic_atom": -12.5}, {"order": "spins opposed in half of the Ti–Ti pairs at 3.41 Å, all at 4.01 Å and all at 6.01 Å", "energy_meV_per_magnetic_atom": -12.4}, {"order": "parallel spins", "energy_meV_per_magnetic_atom": 0}]}, "ground_state": {"method": "r²SCAN+U", "program": "dft", "energy_above_hull_meV_per_atom": 3}, "notes_on_the_results": {"notes": ["By their coarse meshes of k-points, the list's energies can be several meV off.", "The crystal's relaxation began in space group Cmmm with 10 atoms in the primitive cell, and didn't keep that symmetry.", "Spins are opposed in all of the Ti–Ti pairs at 3.40 Å and in none at 3.42 Å. The spins form (011) layers 1.3 to 2.0 Å apart, two up and two down. The pairs that F bridges at over 140° are Ti–F–Ti at 4.00 Å (175°) and 4.02 Å (180°), all opposed.", "This is the lowest state found from 17 collinear starts. The list's distances and energies, per Ti, are from rougher runs with fewer k-points, on the structure relaxed from parallel spins. With the two compared states relaxed and with the full k-points, this state lies 12.9 meV per Ti below parallel spins. The list leaves out further states, from −11.9 up.", "The electrons with a U may settle in several states, and this is the lowest that a search found in this cell. The orbitals with a U have less symmetry than the starting structure, and the atoms were free to follow. A run that starts from free atoms' orbitals, with high parallel spins, ends instead in another insulating state. That lies 2 meV per atom above the lowest state that a search of the orbitals finds, with both on a starting guess that a learned potential had relaxed and DFT hadn't."]}}